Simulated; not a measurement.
{"formula": "Mn7SiO12", "space_group": "I4_1/acd", "property": "relaxed structure and ground state", "method": {"name": "vdW-DF-cx", "program": "VASP 6.6.1", "in_general": "The crystal is relaxed with density functional theory in VASP, a plane-wave PAW code, using vdW-DF-cx, a nonlocal van der Waals functional, with spin. DFT starts from a learned potential's guess (PET-MAD or PET-OMat) where that lies near the starting structure, and from the starting structure too where the guess goes far. A few collinear magnetic orders are tried wherever a moment survives, and the relaxation keeps the starting symmetry unless such an order lowers it. All this is at 0 K, for perfectly ordered crystals, without zero-point energy, spin–orbit coupling or a Hubbard U. VASP gives the energies, forces and stresses, and our own optimiser moves the atoms and the cell, with the stress corrected for the finite cutoff.", "caveats": ["This functional's exchange is a GGA's, which makes a magnetic insulator's gap far too narrow, or closes it. In our test rev-vdW-DF2 gave NiCl₂ 1.0 eV, where HSE06 gave 4.2."]}, "notes": ["This functional's exchange is a GGA's, which makes a magnetic insulator's gap far too narrow, or closes it. In our test rev-vdW-DF2 gave NiCl₂ 1.0 eV, where HSE06 gave 4.2."], "values": {"volume_Å3_per_atom": 10.32, "density_g_per_cm3": 4.86, "formation_energy_eV_per_atom": -1.887, "band_gap_eV": 0.14, "least_direct_gap_eV": 0.18, "magnetic_order": "ferrimagnetic", "net_spin_moment_μB_per_formula_unit": 0.0, "largest_atomic_spin_moment_μB": 3.88}, "structure": {"origin_choice": 2, "cell": {"a": 9.428, "c": 18.575}, "sites": [["Mn", "8b", 0, 0.25, 0.125], ["Mn", "16c", 0, 0, 0], ["Mn", "16e", 0.0355, 0, 0.25], ["Mn", "16f", 0.231, 0.481, 0.125], ["Si", "8a", 0, 0.25, 0.375], ["O", "32g", 0.0741, 0.1299, 0.9259], ["O", "32g", 0.0975, 0.1021, 0.6936], ["O", "32g", 0.1472, 0.069, 0.0565]], "relaxed_in": "vdW-DF-cx", "starting_structure": "a measured one from the Crystallography Open Database", "before_relaxation": {"space_group": "I4_1/acd", "origin_choice": 2, "cell": {"a": 9.427, "c": 18.695}, "sites": [["Mn", "8b", 0, 0.25, 0.125], ["Mn", "16c", 0, 0, 0], ["Mn", "16e", 0.0337, 0, 0.25], ["Mn", "16f", 0.2326, 0.4826, 0.125], ["Si", "8a", 0, 0.25, 0.375], ["O", "32g", 0.078, 0.134, 0.9254], ["O", "32g", 0.105, 0.1003, 0.6961], ["O", "32g", 0.1452, 0.0734, 0.0568]]}}, "measured": ["Measured at an unlisted temperature: a = 9.427 Å and c = 18.695 Å (Miletich et al., Physics and Chemistry of Minerals, 1998; COD 9006542). The relaxed volume is 0.6% smaller. In the measured cell, the relaxed fractional coordinates put every atom within 0.09 Å of its measured place."], "notes_on_the_results": {"notes": ["Relaxed Mn₇SiO₁₂: space group I4_1/acd, 80 atoms in the primitive cell, 10.32 Å³ per atom, 4.86 g/cm³", "Neighbours: Mn1 has 8 O (4 at 2.10 and 4 at 2.54 Å). Mn2 and Mn4 have 6 O (4 at 1.86 to 1.97 and 2 at 2.25 to 2.26 Å) [MnO₆ octahedron, uneven bonds, angles 81 to 101°]. Mn3 has 6 O (2 at 1.90, 2 at 1.98 and 2 at 2.30 Å). Si has 4 O at 1.63 Å [SiO₄ tetrahedron]. O1 has 1 Si at 1.63 Å and 3 Mn (1 at 1.97, 1 at 2.25 and 1 at 2.30 Å). O2 has 4 Mn at 1.90 to 2.26 Å. O3 has 4 Mn (3 at 1.86 to 1.98 and 1 at 2.54 Å). The shortest Mn–Mn distance is 3.08 Å and Mn–Si 3.31 Å.", "Formation energy: −1.887 eV per atom, from antiferromagnetic fcc Mn (space group Fm-3m, not its usual form), Si (space group Fd-3m) and O₂ molecules.", "Magnetism: undecided, since a doubled cell would be over our limit of 80 atoms, and so no order that alternates from cell to cell was tried. The results here are for the lowest order that was found without doubling the cell, which is ferrimagnetic, with no net moment. There too, the lowest states are too close to rank with confidence. Its opposed Mn moments are equal, as in an antiferromagnet, and it counts as ferrimagnetic only because the cell that was calculated lacks the symmetry that relates their sites in the structure above. Spins are parallel out to 3.11 Å, and opposed in half of the Mn2–Mn4 pairs at 3.19 Å and in half of the Mn3–Mn4 pairs at 3.20 Å. The moments within atomic spheres, whose radii are about 0.4 of each atom's shortest bond and so grow with it, are Mn1 ±3.86; Mn2 ±3.09 and ±3.02; Mn3 ±3.11; Mn4 ±3.16; O1 ±0.10 and ±0.01; O2 ±0.05 μB.", "This is the lowest state found from ten collinear starts. On the structure relaxed from parallel spins, rougher runs with fewer k-points give the states these energies in meV per Mn, by the share of pairs that are opposed: this order (none of Mn1–Mn4 at 3.08 Å, none of Mn2–Mn3 at 3.10 Å, half of Mn2–Mn4 at 3.20 Å and half at 3.46 Å), −17.8; none of Mn1–Mn4 at 3.08 Å, all of Mn2–Mn3 at 3.10 Å, all of Mn2–Mn4 at 3.20 Å and all at 3.46 Å, −14.7; none of Mn1–Mn4 at 3.08 Å, half of Mn2–Mn3 at 3.10 Å, all of Mn2–Mn4 at 3.20 Å and none at 3.46 Å, −8.5; all of Mn1–Mn4 at 3.08 Å, none of Mn2–Mn3 at 3.10 Å, none of Mn2–Mn4 at 3.20 Å and none at 3.46 Å, −4.3; parallel, 0. With each relaxed and with the full k-points, this state lies 26 meV per Mn below parallel spins. The list leaves out further states, from −3.7 up.", "This order shifts atoms by up to 0.02 Å, which is averaged out in the structure above. Before that averaging, half of Mn1 has 8 O (4 at 2.09 to 2.11 and 4 at 2.54 to 2.56 Å) and half has 8 O (4 at 2.09 to 2.11 and 4 at 2.52 to 2.56 Å).", "Band gap (vdW-DF-cx): 0.14 eV, indirect, from Γ to the zone-boundary point k = (0.5, 0, 0.5). Both edges belong to the spin of the negative moments. The least direct gap within one spin is 0.18 eV, at the zone-boundary point k = (0.5, 0, 0.5). Here k is in the reciprocal axes of the conventional cell."]}, "run_times": {"this_calculation": ["The learned potential PET-OMat, first guess at the structure, which DFT may not use (80 atoms): 14 s on 4 vCPUs (AMD EPYC).", "VASP, vdW-DF-cx single point, 16 runs (80 atoms, spin-polarised): from 16 min (16 k-points, light settings) to 76 min (32 k-points) on 32 vCPUs, summing to 8.9 h.", "The learned potential PET-OMat, finite-difference Hessian to precondition DFT's relaxation, 3 runs (80 atoms): 13 to 24 s each on 4 vCPUs, summing to 50 s.", "VASP, vdW-DF-cx relaxation, 3 runs (80 atoms, spin-polarised): from 88 min (16 k-points, 4 steps) to 2.7 h (16 k-points, 5 steps) on 32 vCPUs, summing to 6.8 h.", "VASP, vdW-DF-cx single point with band energies (80 atoms, 32 k-points, bands at 75 k-points, spin-polarised): 7.6 h on 32 vCPUs (AMD EPYC).", "Together these used 743 vCPU-hours."]}}